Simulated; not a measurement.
{"title": "First ligand exchange, on α-cristobalite SiO₂(101) with 4.9 single silanols per nm²: Mo(NMe₂)₄ binds at O–H and loses NMe₂ as HNMe₂", "sort": "first ligand exchange", "process": "Steps of this sort occur in a precursor's half-cycle of atomic layer deposition. These molecules and this surface are one of many combinations that were calculated for comparison, and need not be a working process.", "equation": "O–H* + Mo(NMe₂)₄ → O–Mo(NMe₂)₃* + HNMe₂", "notation": "A star marks what is bound to the surface. NMe₂ is dimethylamido.", "surface": "α-cristobalite SiO₂(101) with 4.9 single silanols per nm²", "molecules": ["Mo(NMe₂)₄, tetrakis(dimethylamido)molybdenum", "HNMe₂, dimethylamine"], "series": [{"series": "on α-cristobalite SiO₂(101) with 4.9 single silanols per nm²: M(NMe₂)₄ binds at O–H and loses NMe₂ as HNMe₂", "what_changes": "the central atom M", "here": "Mo"}, {"series": "on α-cristobalite SiO₂(101) with 4.9 single silanols per nm²: a precursor of Mo binds at O–H and loses NMe₂ as HNMe₂", "what_changes": "the rest of the precursor", "here": "Mo(NMe₂)₄"}], "method": {"slab": "The slab was cut from the bulk crystal, with two sheets of tetrahedra. Its lowest layers are held at the bulk's places, and their cut bonds are capped with H. Its top was annealed with the learned potential PET-MAD-S 1.6, and r²SCAN+rVV10 then chose among several forms. The cell has r²SCAN+rVV10's own lattice constants. For this record DFT relaxed all but the 40 held atoms of the slab's 112 (Si₃₂H₁₆O₆₄), in a periodic cell of 12.86 by 12.86 Å at 99° (1.63 nm²) that is 27.5 Å high.", "dft": "Plane-wave PAW DFT in our DFT code, with a cutoff of 540 eV (around which the plane waves fade out), the Γ point alone, Gaussian smearing of 0.01 eV and a dipole correction. Each gas is one molecule in a box, at the same cutoff. Structures were converged on r²SCAN+rVV10's own forces, to 0.03 eV/Å unless a doubt says otherwise, by our optimiser, in which a learned potential only chooses the next point. Each energy is then a single point with a search for lower electronic states, magnetic ones included. The values in HSE06-D3(BJ), rev-vdW-DF2, RPBE and ωB97M-V are such single points on r²SCAN+rVV10's structures, and not those methods' own minima or saddles. RPBE has no dispersion term, so can put a state that dispersion binds, as it does a large adsorbed molecule, far too high.", "search": "Paths were searched with the potential PET-MAD (PET-MAD-S 1.6, learned from r²SCAN without spin), with D3(BJ) added. From 16 choices of reacting atoms it relaxed 336 poses with the bonds half made, tried to climb from 48 of them to saddles, and drove the bonds from 30 other starts, and found 66 paths, repeats included. The choices were of these sorts: at an OH bonded to one Si, with that group's own hydrogen; at an OH bonded to one Si, with the proton of a neighbour, an OH bonded to one Si; at an OH bonded to one Si, with that group's own hydrogen, from a start that also touches an OH bonded to one Si. A second learned potential made 192 further searches for saddles and relaxed 200 poses of the adsorbed gas. 5 of the lowest paths were then tried in DFT. A path, or another reaction altogether, may exist.", "warnings": "The optimiser's points go through the program's interface for dynamics, which can warn of a trajectory's energy whenever the search jumps to an unrelated structure. A real change of electronic state at a given structure shows against its single point, and is then listed as a doubt."}, "known_errors": ["This sort of step missed our check against measurements. Against 4 measured apparent activation energies, of silanes with silica's OH and of water with Al–CH₃, with zero-point terms added, r²SCAN+rVV10 was off by 0.27 eV on average (31% of their mean size), and too low in 2. On the same structures the error was 0.26 eV (30%) in HSE06-D3(BJ), 0.28 eV (33%) in rev-vdW-DF2, 0.48 eV (56%) in RPBE. Of 5 differences over 0.3 eV between those cases, r²SCAN+rVV10 had the right sign in 3, and was off by 0.45 eV (55%) on average. One reference was measured in supercritical CO₂, and one is our slope through two measured rates. No barrier of a metal precursor, or on a nitride, was checked. As a rough test of energies, one molecule's ligand exchanges in r²SCAN+rVV10 released this share of a whole cycle's measured heat, which includes the film's condensation: 72% for Al₂O₃.", "In 97 random steps of this kind, searched with one potential, a second search with twice the tries found a path more than 0.1 eV lower, or one with no barrier, in 16, where barriers averaged 0.9 eV. Three slower ones hadn't ended, and neither search can find a mechanism that wasn't among its routes.", "On our structures, mostly of non-metals, VASP's single points repeated 133 of r²SCAN+rVV10's barriers to 0.008 eV on average (1% of their mean size), and 159 reaction energies to 0.012 eV (1%). A finer k-mesh moved such values by under 0.01 eV on average (under 1%), and by 0.17 eV at most.", "Energies are electronic ones, extrapolated to no smearing, with no zero-point, thermal or entropy terms and no spin–orbit coupling. They hold for this slab and coverage, and the slab's size wasn't varied for this case."], "doubts": ["Some of these results are doubtful; see the notes after them."], "reacting_bonds": {"where_the_product's_search_began": "at an OH bonded to one Si, with that group's own hydrogen", "bonds_to_form": ["H102–N124", "Mo113–O98"], "bonds_to_break": ["O98–H102"], "bonds_free_to_break_or_stay": ["Mo113–N124"]}, "outcome": "No path for this step was found, so the barrier is unknown. One search ended thus: “The search hadn't ended after 540 DFT calculations.” The surface after the step is the product that the potential put first, relaxed by DFT. The lowest product found is another.", "values": [{"quantity": "barrier", "definition": "No path was found.", "eV": null}, {"quantity": "adsorption energy", "definition": "The energy of the adsorbed complex less that of the reactants apart. It's negative where the gas binds, before it reacts. Only places near the reacting sites were searched.", "eV": {"r²SCAN+rVV10": -0.97, "HSE06-D3(BJ)": -1.01, "rev-vdW-DF2": -0.85, "RPBE": 0.16, "ωB97M-V": -0.92}, "agreement": "The slab's 4 methods with dispersion agree on the sign, and span 0.16 eV, or 16% of r²SCAN+rVV10's value. RPBE, without dispersion, has the opposite sign to r²SCAN+rVV10."}, {"quantity": "reaction energy", "definition": "The energy of the products apart less that of the reactants apart. It's negative where the step releases energy.", "eV": {"r²SCAN+rVV10": -0.59, "HSE06-D3(BJ)": -0.67, "rev-vdW-DF2": -0.49, "RPBE": 0.35, "ωB97M-V": -0.65}, "agreement": "The slab's 4 methods with dispersion agree on the sign, and span 0.18 eV, or 31% of r²SCAN+rVV10's value. RPBE, without dispersion, has the opposite sign to r²SCAN+rVV10."}, {"quantity": "reaction energy to the lowest product found", "definition": "The same equation's energy, to the lowest product of a separate search over sites and conformers, which a learned potential proposed and DFT relaxed. No path to that product was calculated. This case's series take this value. Its route or site, before it relaxed: at an OH bonded to one Si, with the proton of a neighbour, an OH bonded to one Si. In it O98 is bonded to Si74 and Mo113; H102 is bonded to O105; O105 is bonded to H102 and Si81; Mo113 is bonded to N133, O98, N124 and N142.", "eV": {"r²SCAN+rVV10": -1.06, "HSE06-D3(BJ)": -1.16, "rev-vdW-DF2": -0.96, "RPBE": -0.24, "ωB97M-V": -1.08}, "agreement": "The slab's 4 methods with dispersion agree on the sign, and span 0.20 eV, or 19% of r²SCAN+rVV10's value. RPBE, without dispersion, has the same sign as r²SCAN+rVV10."}], "states": {"about": "All of these are r²SCAN+rVV10's, unless a key names another method. An atom's number is its place in the cell, and a bonded neighbour is any atom within about 1.3 times the sum of the covalent radii, which at a saddle can be a mere contact. Energies count from the surface before the step, with any arriving gas far away. Stiff vibrations are the harmonic ones above 1300 cm⁻¹, of the atoms around the reacting bonds alone. A slab's gap and edges are those of the whole thin slab at its k-points, surface states and underside included, so they aren't the material's own. Where a molecule has no bound empty level, its LUMO is a state of its box. The dipole is the whole cell's, and is positive where its positive end is on top.", "in_order": [{"state": "the surface before the step", "is": "a minimum", "lengths_Å": {"O98–H102": 0.97}, "stiff_vibrations_per_cm": [3731], "bonded_neighbours_Å": {"O98": "H102 0.97, Si74 1.63", "H102": "O98 0.97"}, "bader_charges_e": {"O98": -1.46, "H102": 0.62}, "gap_eV": {"r²SCAN+rVV10": 6.72, "HSE06-D3(BJ)": 7.77}, "band_edges_from_the_vacuum_eV": {"r²SCAN+rVV10": {"highest_filled": -8.31, "lowest_empty": -1.59}, "HSE06-D3(BJ)": {"highest_filled": -9.17, "lowest_empty": -1.4}}, "dipole_e_Å": -0.08}, {"state": "the arriving gas", "is": "a molecule of MoC₈H₂₄N₄", "lengths_Å": {"Mo113–N124": 1.94}, "bonded_neighbours_Å": {"Mo113": "N133 1.94, N124 1.94, N115 1.94, N142 1.94", "N124": "C125 1.45, C123 1.45, Mo113 1.94"}, "bader_charges_e": {"Mo113": 1.87, "N124": -1.13}, "homo_lumo_gap_eV": {"r²SCAN+rVV10": 1.8, "HSE06-D3(BJ)": 2.91}}, {"state": "the adsorbed complex", "is": "a minimum off the path, the lowest that was found with the gas whole, which may lie at another site", "energy_eV": -0.97, "lengths_Å": {"Mo113–N124": 1.93, "N142–H102": 1.6, "Mo113–H102": 2.89}, "bonded_neighbours_Å": {"H102": "O98 1.03", "Mo113": "N133 1.92, N115 1.93, N124 1.93, N142 2.00", "N124": "C123 1.45, C125 1.46, Mo113 1.93", "N142": "C141 1.47, C143 1.47, Mo113 2.00"}, "bader_charges_e": {"H102": 0.62, "Mo113": 1.85, "N124": -1.14, "N142": -1.16, "sum over the atoms from the gas": 0.11}, "gap_eV": {"r²SCAN+rVV10": 1.69, "HSE06-D3(BJ)": 2.89}, "dipole_e_Å": 0.48}, {"state": "the surface after the step", "is": "a minimum", "lengths_Å": {"Mo113–O98": 2.03}, "bonded_neighbours_Å": {"O98": "Si74 1.60, Mo113 2.03", "Mo113": "N115 1.90, N133 1.92, N142 1.95, O98 2.03, C141 2.67"}, "bader_charges_e": {"O98": -1.52, "Mo113": 1.88}, "gap_eV": {"r²SCAN+rVV10": 1.35, "HSE06-D3(BJ)": 2.59}, "band_edges_from_the_vacuum_eV": {"r²SCAN+rVV10": {"highest_filled": -3.15, "lowest_empty": -1.81}, "HSE06-D3(BJ)": {"highest_filled": -4.01, "lowest_empty": -1.42}}, "dipole_e_Å": 0.32}, {"state": "the leaving gas", "is": "a molecule of C₂H₇N", "lengths_Å": {"H102–N124": 1.01}, "bonded_neighbours_Å": {"H102": "N124 1.01", "N124": "H102 1.01, C123 1.45, C125 1.45"}, "bader_charges_e": {"H102": 0.34, "N124": -1.03}, "homo_lumo_gap_eV": {"r²SCAN+rVV10": 5.15, "HSE06-D3(BJ)": 5.61}}]}, "structures": {"about": "Positions in Å of the reacting groups and the atoms that hold them, with the vacuum along +z. The slab is periodic in its plane, so two bonded atoms may be printed a cell apart. The minima and saddles are r²SCAN+rVV10's.", "the surface before the step": "Si74 1.21 10.66 12.38; O98 1.44 11.35 13.84; H102 2.35 11.30 14.19", "the surface after the step": "Si74 1.17 10.70 12.38; O98 1.31 11.47 13.78; Mo113 1.36 10.66 15.63; C114 2.73 13.16 16.29; N115 1.64 12.25 16.63; C116 1.01 12.61 17.89; H117 3.51 13.13 17.06; H118 2.38 14.19 16.21; H119 3.19 12.87 15.34; H120 0.24 11.89 18.14; H121 0.56 13.61 17.82; H122 1.75 12.63 18.70; C132 -1.58 10.99 16.10; N133 -0.48 10.10 15.79; C134 -0.96 8.74 15.55; H135 -2.07 10.70 17.04; H136 -1.22 12.02 16.20; H137 -2.34 10.97 15.30; H138 -1.46 8.35 16.45; H139 -0.15 8.07 15.30; H140 -1.69 8.73 14.73; C141 2.46 8.25 15.99; N142 2.50 9.51 16.71; C143 3.72 9.76 17.43; H144 1.88 8.36 15.05; H145 1.99 7.45 16.56; H146 3.46 7.94 15.66; H147 3.67 10.74 17.92; H148 4.61 9.75 16.77; H149 3.88 9.00 18.20"}, "notes_on_the_results": {"doubts": ["One of the potential's lowest adsorbed complexes reacted as DFT relaxed it, by this step or another, so there may be a way with no barrier, or a deeper well before the saddle.", "The single point of the surface after the step has a force of 0.10 eV/Å, where the run that made its structure had 0.03."]}, "run_times": ["search for the step's paths with the learned potential PET-MAD and D3(BJ), 2 runs (149 atoms): 6,351 to 8,380 s each on 16 vCPUs (AMD EPYC).", "first guesses at the step's saddles with the learned potential PET-MAD and D3(BJ), 2 runs (149 atoms): 759 to 1,128 s each on 16 vCPUs (AMD EPYC).", "searches for saddles and their ends with a learned potential, and not DFT, 6 runs (149 atoms): 30 to 355 s each on one shared H100.", "turning groups about their bonds, with no energies, 2 runs: 2 to 6 s each on 4 vCPUs (AMD EPYC).", "relaxations with a learned potential, and not DFT, 3 runs (139 to 149 atoms): 30 to 50 s each on one shared H100.", "checks of the proposed structures with the learned potential PET-MAD and D3(BJ), 3 runs (149 atoms): 99 to 899 s each on 8 vCPUs (AMD EPYC, Intel Xeon).", "r²SCAN+rVV10 relaxation in our DFT code, with the learned potential PET-MAD choosing the steps, 13 runs (112 to 149 atoms): 40 to 557 s each on 16 vCPUs (AMD EPYC, Intel Xeon).", "r²SCAN+rVV10 single point in our DFT code, with a search for lower electronic states, 13 runs (112 to 149 atoms): 43 to 1,282 s each on 16 vCPUs (AMD EPYC, Intel Xeon).", "r²SCAN+rVV10 relaxation of a molecule in our DFT code, with the learned potential PET-MAD choosing the steps (37 atoms): 210 s on 16 vCPUs (Intel Xeon).", "r²SCAN+rVV10 single point of a molecule in our DFT code, with a search for lower electronic states (37 atoms): 147 s on 16 vCPUs (AMD EPYC).", "r²SCAN+rVV10 search for saddles and their ends in our DFT code, with the learned potential PET-MAD choosing the steps, 2 runs (149 atoms): 16,529 to 19,276 s each on 16 vCPUs (Intel Xeon).", "search for the lowest product with the learned potential PET-MAD and D3(BJ) (149 atoms): 895 s on 16 vCPUs (AMD EPYC).", "r²SCAN+rVV10 relaxation of a molecule in our DFT code, with the learned potential PET-MAD choosing the steps, 2 runs (10 atoms): 21 to 58 s each on 8 vCPUs (AMD EPYC, Intel Xeon).", "r²SCAN+rVV10 single point of a molecule in our DFT code, with a search for lower electronic states, 2 runs (10 atoms): 19 to 47 s each on 8 vCPUs (AMD EPYC, AMD EPYC 9755).", "rev-vdW-DF2 single point in our DFT code, with a search for lower electronic states, 5 runs (112 to 149 atoms): 34 to 590 s each on 16 vCPUs (AMD EPYC, Intel Xeon, Intel Xeon 6975P-C).", "RPBE single point in our DFT code, with a search for lower electronic states, 5 runs (112 to 149 atoms): 29 to 316 s each on 16 vCPUs (AMD EPYC, Intel Xeon).", "HSE06-D3(BJ) single point in our DFT code, with a search for lower electronic states, 3 runs (139 to 149 atoms): 750 to 1,450 s each on 16 vCPUs (AMD EPYC).", "ωB97M-V single point in our DFT code, with a search for lower electronic states, 3 runs (139 to 149 atoms): 3,312 to 6,661 s each on 16 vCPUs (AMD EPYC 9755, Intel Xeon).", "rev-vdW-DF2 single point of a molecule in our DFT code, with a search for lower electronic states (37 atoms): 93 s on 16 vCPUs (AMD EPYC 9755).", "RPBE single point of a molecule in our DFT code, with a search for lower electronic states (37 atoms): 38 s on 16 vCPUs (AMD EPYC).", "HSE06-D3(BJ) single point of a molecule in our DFT code, with a search for lower electronic states (37 atoms): 189 s on 16 vCPUs (AMD EPYC 9755).", "ωB97M-V single point of a molecule in our DFT code, with a search for lower electronic states (37 atoms): 236 s on 16 vCPUs (AMD EPYC).", "rev-vdW-DF2 single point of a molecule in our DFT code, with a search for lower electronic states (10 atoms): 27 s on 8 vCPUs (Intel Xeon).", "RPBE single point of a molecule in our DFT code, with a search for lower electronic states (10 atoms): 15 s on 8 vCPUs (AMD EPYC 9755).", "HSE06-D3(BJ) single point of a molecule in our DFT code, with a search for lower electronic states (10 atoms): 39 s on 8 vCPUs (AMD EPYC 9755).", "ωB97M-V single point of a molecule in our DFT code, with a search for lower electronic states (10 atoms): 82 s on 8 vCPUs (Intel Xeon).", "HSE06-D3(BJ) single point in our DFT code, with a search for lower electronic states (112 atoms): 18 s on one H200.", "ωB97M-V single point in our DFT code, with a search for lower electronic states (112 atoms): 29 s on one H200.", "r²SCAN+rVV10 force constants by finite differences in our DFT code, 5 runs (37 to 149 atoms): 118 to 1,449 s each on 16 vCPUs (AMD EPYC, Intel Xeon).", "r²SCAN+rVV10 force constants by finite differences in our DFT code (10 atoms): 515 s on 8 vCPUs (AMD EPYC 9755).", "HSE06-D3(BJ) single point in our DFT code, with a search for lower electronic states (149 atoms): 27 s on one H100.", "ωB97M-V single point in our DFT code, with a search for lower electronic states (149 atoms): 62 s on one H100."]}